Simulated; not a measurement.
{"formula": "CH10Cl3MnNO2", "space_group": "P2_1/c", "property": "magnetic ground state among collinear orders", "method": {"name": "r²SCAN+U+rVV10 (U = 1.7 eV on Mn)", "program": "dft", "known_error": "On oxides and halides with a U in our tests, it told rightly whether a magnet has a net moment or is an antiferromagnet in 158 of 184, missed measured ordered moments by 0.3 μB on average, and gave an order to 10 of 11 that really have none. Its competing phases and elements may have used one too. Put on one zero, their energies agreed within 0.13 meV per atom in nine of ten, but about one magnetic run in fifty ended in another state."}, "notes": ["The moments are spins alone, and a site's is that within a sphere whose radius is about 0.4 of its atom's shortest bond.", "In our tests on oxides of divalent Mn or Ni, the gap in r²SCAN with a U was mostly too narrow, by up to 1.8 eV."], "caution": "Some of these results are doubtful; see the notes after them.", "values": {"magnetic_order": "antiferromagnetic", "kind_of_order_is_decided_in_this_method": true, "net_moment_μB_per_formula_unit": 0.0, "site_moments_μB": {"Mn": [4.28, -4.28]}, "list_of_orders": [{"order": "spins opposed in all of the Mn–Mn pairs at 4.53 Å, all at 5.68 Å and all at 7.69 Å", "energy_meV_per_magnetic_atom": -8.9}, {"order": "the ground state's order (spins opposed in all of the Mn–Mn pairs at 4.53 Å, all at 5.68 Å and none at 7.69 Å)", "energy_meV_per_magnetic_atom": -8.9}, {"order": "spins opposed in all of the Mn–Mn pairs at 4.53 Å, none at 5.68 Å and all at 7.69 Å", "energy_meV_per_magnetic_atom": -8.8}, {"order": "spins opposed in all of the Mn–Mn pairs at 4.53 Å, none at 5.68 Å and none at 7.69 Å", "energy_meV_per_magnetic_atom": -8.8}, {"order": "parallel spins", "energy_meV_per_magnetic_atom": 0}]}, "structure": {"cell": {"a": 7.688, "b": 8.988, "c": 11.375, "beta": 90.06}, "sites": [["N", "4e", 0.0673, 0.1692, 0.2907], ["H", "4e", 0.0262, 0.6218, 0.2626], ["H", "4e", 0.0845, 0.1833, 0.9337], ["H", "4e", 0.1021, 0.6597, 0.6575], ["H", "4e", 0.1449, 0.086, 0.324], ["H", "4e", 0.0909, 0.6868, 0.0598], ["H", "4e", 0.1434, 0.235, 0.2377], ["H", "4e", 0.3195, 0.0099, 0.05], ["H", "4e", 0.297, 0.6694, 0.8759], ["H", "4e", 0.3389, 0.1744, 0.0917], ["H", "4e", 0.3222, 0.5229, 0.9485], ["Mn", "4e", 0.4659, -0.0045, 0.7513], ["C", "4e", 0.0159, 0.7402, 0.6161], ["O", "4e", 0.3334, 0.0721, 0.12], ["O", "4e", 0.3178, 0.5619, 0.8682], ["Cl", "4e", 0.238, 0.0861, 0.6103], ["Cl", "4e", 0.2383, 0.602, 0.3893], ["Cl", "4e", 0.4896, 0.2533, 0.3508]], "relaxed_in": "r²SCAN+U+rVV10 (U = 1.7 eV on Mn)", "starting_structure": "a calculated one from the Materials Project"}, "ground_state": {"method": "r²SCAN+U+rVV10", "program": "dft", "energy_above_hull_meV_per_atom": 24}, "notes_on_the_results": {"notes": ["By their coarse meshes of k-points, the list's energies can be several meV off.", "Spins are opposed in all of the Mn–Mn pairs at 4.52 Å and in all at 5.68 Å. The spins form alternating (011) layers, 3.5 Å apart.", "This is the lowest state found from 13 collinear starts. The list's distances and energies, per Mn, are from rougher runs with fewer k-points, on the structure relaxed from parallel spins. With the two compared states relaxed and with the full k-points, this state lies 9.1 meV per Mn below parallel spins. The list leaves out further states, from −4.5 up."]}}